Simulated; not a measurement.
{"formula": "PrOBr", "space_group": "P4/nmm", "property": "point defect", "of": {"defect": "Tb on Pr's site"}, "method": {"name": "HSE06 supercell at one k-point, with the atoms held where r²SCAN+rVV10 left them after a search in PBEsol, and corrected for its size, with the 4f electrons of Tb held in the core, as many as Tb³⁺ has", "program": "VASP 6.6.1, with our DFT code for the band gap and the permittivities, and pydefect 0.10.1 for the correction", "known_error": "This sort of defect wasn't checked systematically, but donors' levels deeper than 0.1 eV were 0.3 eV from measured ones on average, and anion vacancies' 0.5 eV; any level at which the 4f shell of Tb gains or loses an electron is missing, and so is any charge that needs one."}, "notes": ["Charges from +2 to −2 were calculated, in a supercell of 48 atoms whose images lie 11.0 Å apart. There, at one mean-value k-point, away from Γ, VASP relaxed 15 defect structures with PBEsol, and then, with r²SCAN+rVV10, the best at each charge that the defect held. A relaxation stops, often at its first step in the second functional, once it is predicted to gain under 4 meV more in the first or 8 meV in the second, and that gain is counted. One that runs out of steps may have up to 50 meV left. The size correction (after Kumagai and Oba) uses a static permittivity of 10.6 to 13.8 by axis.", "The 4f electrons of Tb are held in the core, so any band edge, level or trapping that they would bring is left out.", "An electron that might trap itself beside it wasn't sought. Only the nearest neighbours are listed, so longer bonds may be left out.", "The remaining notes are on the crystal's structure and ground state.", "Pr is calculated as trivalent, with its 4f electrons held in the core, so their moment and levels are left out. Its PAW file is pslibrary's, regenerated with an added f projector that was set by agreement with VASP.", "Pr's filled 4f level can really lie above the anions' bands, and narrow the gap greatly.", "The gap in r²SCAN+rVV10 is usually too narrow, unless a real 4f level lies inside it."], "caution": "Some of these results are doubtful; see the notes after them.", "structure": {"origin_choice": 2, "cell": {"a": 4.107, "c": 7.364}, "sites": [["Pr", "2c", 0.25, 0.25, 0.1613], ["O", "2a", 0.75, 0.25, 0], ["Br", "2c", 0.25, 0.25, 0.636]], "relaxed_in": "r²SCAN+rVV10", "starting_structure": "a measured one from the Crystallography Open Database"}, "values": {"host_band_gap_eV": 5.53, "stable_charges": [0], "further_charges_may_be_stable": true, "transition_levels": []}, "ground_state": {"method": "r²SCAN+rVV10", "program": "our DFT code", "energy_above_hull_meV_per_atom": 0, "magnetic_order_without_4f_moments": "none"}, "notes_on_the_results": {"notes": ["VASP then ran HSE06 on three of the defect's structures and on the perfect cell, with the atoms held. Those are the states that were stable in r²SCAN or might become so, and the hybrid hasn't tested any other charge. The valence-band top is the perfect cell's highest level, moved by r²SCAN's step from its k-point to the true top, and the gap of 5.5 eV is HSE06's by our DFT code. The 4f electrons of Pr are held in the core, so any band edge, level or trapping that they would bring is left out.", "The study in r²SCAN has these doubts. A hole traps itself beside it by 0.27 eV, and in the perfect crystal by 0.19 eV, so the defect hardly binds it, and the energy and levels at a charge of +1 aren't counted. The hybrid ran only on its structures, so a level beside a charge of +1 isn't settled here either.", "The defect is neutral at every Fermi level, with no level found in the gap. No positive state was found to be stable in the gap (though the crossing (+2/0) lies only 0.02 eV inside the valence band). No negative state was found to be stable in the gap.", "Counting from the valence-band top, the study from r²SCAN+rVV10's energies, in the same gap, has (+1/0) at 0.27 eV. That study's energy at a charge of +1 isn't plain r²SCAN's, whose self-interaction tends to spread a carrier. The trapped hole's energy is taken from its orbital, as calculated in the same structure without that carrier. Not all of that study's levels are settled.", "At a charge of 0, it has 4 O at 2.25 Å and 4 Br at 3.30 Å, where Pr had 4 O at 2.37 Å and 4 Br at 3.27 Å.", "At a charge of +2, HSE06 leaves a force of 0.9 eV/Å, net of any in the perfect cell, on an atom of a localised state that misses being stable by 0.04 eV, so that state might gain up to some tenths of an eV by relaxing.", "HSE06 often makes so wide a gap too narrow, by a few tenths of an eV or, in the widest, by over 2 eV, so levels may lie further from one edge or both than is given, and one just inside the true gap may be missed."]}, "run_times": {"this_property": ["Our DFT code, r²SCAN single point, 2 runs (6 atoms): 6 s (64 k-points) and 9 s (294 k-points) on 4 vCPUs (AMD EPYC).", "Our DFT code, r²SCAN single point with band energies, 3 runs (6 atoms): from 5 s (144 k-points, bands at 4 k-points) to 8 s (64 k-points, bands at 66 k-points) on 4 vCPUs (AMD EPYC), summing to 20 s.", "Our DFT code, HSE06 single point with band energies (6 atoms, 75 k-points, bands at 3 k-points): 34 s on 16 vCPUs (AMD EPYC).", "Our DFT code, r²SCAN DFPT Γ-point phonons, permittivity and Born charges with their ground state (6 atoms, 64 k-points, 64-point k-mesh for the field's response in a reduced basis, 288-point k-mesh for the sum of the electric susceptibility): 91 s on 4 vCPUs (AMD EPYC).", "pydefect, finite-size charge corrections, 21 runs: 2 to 4 s each on 4 vCPUs (AMD EPYC), summing to 47 s.", "Its runs, timed or not, include those on the perfect crystal, and the semilocal search for the defect's structures."]}}